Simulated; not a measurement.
{"formula": "Zr3N4", "space_group": "I-43d", "property": "relaxed structure and ground state", "method": {"name": "PBEsol", "program": "dft", "in_general": "The crystal is relaxed with density functional theory in a plane-wave PAW code, using PBEsol, a GGA functional, with spin. DFT starts from a learned potential's guess (PET-MAD or PET-OMat) where that lies near the starting structure, and from the starting structure too where the guess goes far. A few collinear magnetic orders are tried wherever a moment survives, and the relaxation keeps the starting symmetry unless such an order lowers it. All this is at 0 K, for perfectly ordered crystals, without zero-point energy, spin–orbit coupling, a Hubbard U or long-range dispersion forces."}, "structure": {"cell": {"a": 6.703}, "sites": [["Zr", "12a", 0.375, 0, 0.25], ["N", "16c", 0.0709, 0.0709, 0.0709]], "relaxed_in": "PBEsol", "starting_structure": "a measured one from the Crystallography Open Database", "before_relaxation": {"space_group": "I-43d", "cell": {"a": 6.74}, "sites": [["Zr", "12a", 0.375, 0, 0.25], ["N", "16c", 0.063, 0.063, 0.063]]}}, "values": {"volume_Å3_per_atom": 10.75, "density_g_per_cm3": 7.27, "formation_energy_eV_per_atom": -1.684, "band_gap_eV": 0.75, "least_direct_gap_eV": 0.75, "magnetic_order": "none"}, "measured": ["Measured at an unlisted temperature: a = 6.740 Å (Zerr et al., Nature Materials, 2003; COD 1533301). That crystal was made under high pressure. The relaxed volume is 1.6% smaller. In the measured cell, the relaxed fractional coordinates put every atom within 0.10 Å of its measured place."], "notes_on_the_results": {"notes": ["Relaxed Zr₃N₄: space group I-43d, 14 atoms in the primitive cell, 10.75 Å³ per atom, 7.27 g/cm³", "Neighbours: Zr has 8 N (4 at 2.23 and 4 at 2.41 Å) and 12 Zr (8 at 3.13 and 4 at 3.75 Å). N has 6 Zr (3 at 2.23 and 3 at 2.41 Å).", "Formation energy: −1.684 eV per atom, from hcp Zr (space group P6_3/mmc) and N₂ molecules.", "Magnetism: no moments survive from a start with parallel spins.", "Band gap (PBEsol): 0.75 eV, direct, at Γ."]}, "run_times": {"this_calculation": ["PBEsol single point, 3 runs (14 atoms): from 5 s (4×4×4 k-mesh, spin-polarised) to 6 s (7×7×7 k-mesh) on 4 vCPUs (AMD EPYC), summing to 17 s.", "PBEsol relaxation (14 atoms, 5×5×5 k-mesh, 9 steps): 21 s on 4 vCPUs (AMD EPYC).", "PBEsol single point with band energies, 2 runs (14 atoms, 6×6×6 k-mesh): 5 s (bands at 2 k-points) and 9 s (bands at 47 k-points) on 4 vCPUs (AMD EPYC).", "Together these used 3.5 vCPU-minutes."]}}